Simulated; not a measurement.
{"formula": "PdSe4S2Br2", "space_group": "P-1", "property": "refractive index and optical absorption", "method": {"name": "r²SCAN+rVV10 by independent particles, moved to HSE06's gap, without excitons, local fields, phonons or spin–orbit coupling", "program": "dft", "known_error": "In our tests on 54 crystals with direct gaps over 1.2 eV, it missed the refractive index measured below the gap by 3% on average, while Abbe numbers were about a quarter too high, and absorption near the edge was often only half the measured."}, "notes": ["Local fields would lower the index and the absorption most for light polarised perpendicular to its chains.", "The onsets share the error of HSE06's gap. In our tests on nine compounds of Pd, Pt or Ir without moments, none an oxide, fluoride or chloride, HSE06 missed the measured gap by 0.3 eV on average, either way.", "Coordinates of k are in the reciprocal axes of the conventional cell."], "caution": "Some of these results are doubtful; see the notes after them.", "values": {"refractive_index_at_long_wavelengths": 2.66, "electronic_permittivity": 7.07, "refractive_index_at_589_nm": 3.08, "refractive_index_at_589_nm_by_polarisation": {"at 16° from a": 2.5, "at 37° from c": 3.14, "at 57° from c": 3.51}, "birefringence_at_long_wavelengths": 0.649, "birefringence_at_589_nm": 1.007, "abbe_number": null, "onset_of_direct_absorption_at_1_per_μm_eV": 1.99, "onset_above_band_gap_eV": 0.22, "onset_of_direct_absorption_at_10_per_μm_eV": 2.71, "direct_absorption_at_589_nm_per_μm": 1.4, "efficiency_of_an_ideal_solar_cell_0.5_μm_thick_by_direct_absorption_percent": 21.7}, "structure": {"cell": {"a": 4.294, "b": 7.616, "c": 8.101, "alpha": 64.29, "beta": 83.46, "gamma": 83.99}, "sites": [["Pd", "1a", 0, 0, 0], ["Se", "2i", 0.1492, 0.2321, 0.4816], ["Se", "2i", 0.1811, 0.7316, 0.2736], ["S", "2i", 0.0448, 0.5115, 0.7482], ["Br", "2i", 0.3946, 0.8591, 0.8392]], "relaxed_in": "r²SCAN+rVV10", "starting_structure": "a calculated one, made by putting other elements into a structure from the Materials Project or the Crystallography Open Database and relaxing it with the learned potential PET-OMat"}, "ground_state": {"method": "r²SCAN+rVV10", "program": "dft", "energy_above_hull_meV_per_atom": 28, "magnetic_order": "none"}, "notes_on_the_results": {"notes": ["Every transition is moved up by 0.70 eV, which makes the least direct gap 1.77 eV, as in HSE06. That is also its band gap.", "The transition across r²SCAN+rVV10's least direct gap, at the zone-boundary point k = (0.5, 0.5, 0.5), is forbidden or nearly so: its Kane energy 2|p|²/m is under 0.01 eV. The first transition at that point whose mean Kane energy is 1 eV or more lies 0.92 eV higher.", "Some polarisation reaches 1 per μm at 1.84 eV, and at 2.15 eV all of them do, a spread of 0.31 eV. The first polarisation lies at 34° from a and the last at 41° from b, 69° apart.", "Up to 9 eV, the mean ε₂, smoothed by 0.1 eV, has a peak of 11 at 4.3 eV.", "Light of 589 nm lies above the direct gap, so the index there is the real part of a complex one, which we haven't tested and which can change fast with the wavelength. The mean index rises by 0.1771 from 656 to 486 nm, for an Abbe number of 11.8, which doesn't count, since the crystal absorbs at or near those wavelengths.", "Sunlight (AM1.5G) offers 20.4 mA/cm² above the band gap of 1.77 eV, of which a film 500 nm thick on a mirror, with no reflection at its front, absorbs 16.0. With only the radiative loss of a perfect absorber with that gap, a film's efficiency would be 21.7%.", "The remaining notes are on the crystal's structure and ground state.", "The crystal's relaxation moved far from the starting structure.", "In our tests on compounds of Rh, Ir, Pd, Pt or Au with oxygen or a halogen, so narrow a gap in r²SCAN+rVV10 was typically 45 to 65% narrower than HSE06's, which may itself be too wide."]}, "run_times": {"this_property": ["HSE06 single point with band energies (9 atoms, 72 k-points, bands at 5 k-points): 57 s on 16 vCPUs (Intel Xeon).", "r²SCAN+rVV10 single point with independent-particle optics (9 atoms, 80 k-points, 20-point k-mesh for the optics, 103 bands, k·p interpolation between the k-points): 60 s on 4 vCPUs (Intel Xeon).", "r²SCAN+rVV10 single point with independent-particle optics (9 atoms, 80 k-points, 1 k-point for the optics, 20 empty bands): 42 s on 4 vCPUs (Intel Xeon).", "Together these used 22 vCPU-minutes."]}}